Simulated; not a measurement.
{"formula": "Sn2P", "space_group": "Cmcm", "property": "plasma frequency and Fermi velocity", "method": {"name": "r²SCAN", "program": "The DFT code and BoltzTraP2 26.3.1", "known_error": "In our tests on 28 metals, its plasma frequencies missed the measured ones by 13% in the median and were mostly too high, most of all in the magnets Fe and FeSn, at 1.7 and 2.6 times the measured."}, "notes": ["BoltzTraP2 interpolated the bands from 1680 irreducible k-points. The sums over the Fermi surface are at 300 K, without spin–orbit coupling. The plasma frequency is Drude's, unscreened. All electrons are taken to have one mean free path λ, which isn't calculated. Correlations that make electrons heavier are left out.", "The remaining notes are on the crystal's structure and ground state.", "r²SCAN puts grey tin, the reference for Sn, about 0.1 eV per atom too far below white tin, the metal (against the real difference in Mehl et al., arXiv:2010.07168). So a metal's formation energy can be about 0.1 eV too high for each Sn atom, as our fit to measured intermetallics also finds, with a wide scatter. That changes its energy above the hull only where elemental Sn is a competing phase."], "structure": {"cell": {"a": 3.857, "b": 12.878, "c": 5.853}, "sites": [["Sn", "4c", 0, 0.0247, 0.25], ["Sn", "4c", 0, 0.3239, 0.25], ["P", "4c", 0, 0.6745, 0.25]], "relaxed_in": "r²SCAN", "starting_structure": "a calculated one from the Alexandria database"}, "values": {"plasma_frequency_eV": 6.29, "rms_fermi_velocity_1e5_m_per_s": 10.9, "resistivity_times_mean_free_path_1e-16_ohm_m2": 14.3, "lowest_plasma_frequency_eV": 5.29, "highest_plasma_frequency_eV": 6.92, "resistivity_times_mean_free_path_along_best_axis_1e-16_ohm_m2": 12.5, "resistivity_times_mean_free_path_along_worst_axis_1e-16_ohm_m2": 19.5}, "ground_state": {"method": "r²SCAN", "program": "dft", "energy_above_hull_meV_per_atom": 105, "magnetic_order": "none"}, "notes_on_the_results": {"notes": ["The plasma frequency is 6.92 eV along b, 6.54 along a and 5.29 along c, with a root mean square of 6.29. On their own k-mesh, these sums have 0.31 states per eV and atom at the Fermi level.", "The resistivity times λ is 12.5 × 10⁻¹⁶ Ω m² along b, 12.8 along a and 19.5 along c, with a harmonic mean of 14.3."]}, "run_times": {"this_property": ["r²SCAN single point with band energies (6 atoms, 320 k-points, bands at 99 k-points): 12 s on 4 vCPUs (AMD EPYC).", "r²SCAN single point with band energies, 6 runs (6 atoms, 320 k-points): from 8 s (bands at 240 k-points) to 18 s (bands at 1,680 k-points) on 16 vCPUs (AMD EPYC), summing to 61 s.", "BoltzTraP2, band interpolation and Boltzmann transport, 4 runs (6 atoms): from 12 s (5 bands, 99 irreducible k-points) to 26 s (6 bands, 1,680 irreducible k-points) on 4 vCPUs (AMD EPYC), summing to 69 s.", "Together these used 22 vCPU-minutes."]}}